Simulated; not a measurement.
{"formula": "Fe3Zn4", "space_group": "P6_3/m", "property": "altermagnetism and spin splitting", "method": {"name": "r²SCAN", "program": "dft", "known_error": "Its classing of a given order agreed with a second analysis for all 137 antiferromagnets in our tests, so it is as sure as the calculated order and structure."}, "notes": ["The remaining notes are on the crystal's structure and ground state.", "r²SCAN puts the magnetic metals Cr, Fe and Co too low in energy beside many of their compounds, so one that has been made can seem unstable, most of all where that element is among its competing phases.", "r²SCAN can give a metal moments that are too large, or that the real one lacks, and can choose the wrong order."], "caution": "The crystal's structure or ground state is in some doubt; see the notes after the results.", "structure": {"cell": {"a": 7.005, "c": 4.269}, "sites": [["Fe", "6h", 0.0428, 0.2199, 0.25], ["Zn", "2c", "1/3", "2/3", 0.25], ["Zn", "6h", 0.4707, 0.3814, 0.25]], "relaxed_in": "r²SCAN", "starting_structure": "a calculated one from the Open Quantum Materials Database"}, "values": {"is_altermagnet": false, "largest_spin_moment_within_a_sphere_μB": 2.75}, "ground_state": {"method": "r²SCAN", "program": "dft", "energy_above_hull_meV_per_atom": 43, "magnetic_order": "antiferromagnetic"}, "notes_on_the_results": {"notes": ["In the calculated order, spins are parallel out to 4.27 Å, and opposed in 2/3 of the Fe–Fe pairs at 4.76 Å and in none at 4.92 Å. The real crystal's pattern can be another.", "It isn't an altermagnet, since a translation takes one spin's atoms to the other's, which makes the two spins' bands the same at every k-point. None of the orders that were searched is one.", "The remaining notes are on the crystal's structure and ground state.", "Another structure of this formula, one from OQMD in space group P6_3/m too but with its atoms arranged differently, lies 10 meV per atom below the crystal.", "In its magnetic order, a distortion strains the crystal by up to 1.1% and shifts atoms by up to 0.08 Å, which is averaged out in the structure that is given."]}}